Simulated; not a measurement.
{"formula": "KZnCrF6", "space_group": "P-31c", "property": "magnetocrystalline anisotropy and orbital moments", "method": {"name": "r²SCAN with spin–orbit coupling, in the projected form, by second variation", "program": "dft", "known_error": "On insulators with first-row d³ or high-spin d⁵ ions in our tests, it missed the measured anisotropy by up to 0.35 meV per magnetic atom. On eight of those in the DFT code, second variation missed by up to 0.13 meV, which was half of that crystal's measured value, and gave the wrong sign for one with a tiny anisotropy. r²SCAN has no unique form for spins that can tilt. On 60 random magnets with small cells, in the DFT code but with older PAW data and coarser k-meshes, the spin–orbit part in its multicollinear form, which we trust less, differed from the projected form's by a median of 21%, and had the other sign for 6. In the projected form, second variation came within 10% of self-consistent runs for 56 of the 58 of those that had both."}, "notes": ["These values belong to the calculated collinear order, which may well not be the real one, and another order would have others.", "The anisotropy is for 0 K, and includes the dipolar energy. We haven't tested the orbital moments against measurements.", "The remaining notes are on the crystal's structure and ground state.", "In our tests on five chlorides and bromides, the gap in r²SCAN with a U was up to 1.5 eV too narrow. We have tested no fluoride, whose gap may be several eV too narrow.", "r²SCAN+U can choose the wrong magnetic order, or give one to a crystal that really has none."], "caution": "Some of these results are doubtful; see the notes after them.", "structure": {"cell": {"a": 5.266, "c": 11.407}, "sites": [["K", "2b", 0, 0, 0], ["Zn", "2c", "1/3", "2/3", 0.25], ["Cr", "2d", "2/3", "1/3", 0.25], ["F", "12i", 0.0168, 0.3802, 0.6563]], "relaxed_in": "r²SCAN+U (U = 1 eV on Cr)", "starting_structure": "a calculated one from the Alexandria database"}, "values": {"anisotropy_constant_MJ_per_m3": 0.02, "anisotropy_energy_meV_per_magnetic_atom": 0.017, "easy_axis": "c", "direction_is_clear_of_the_known_error": false, "spin_magnetisation_T": 0.26, "orbital_moments_μB": {"spins along c": {"Cr": -0.025}, "spins along [1 −1 0]": {"Cr": -0.024}}}, "ground_state": {"method": "r²SCAN+U", "program": "dft", "energy_above_hull_meV_per_atom": 3, "magnetic_order": "ferromagnetic", "kind_of_order_is_decided_in_this_method": false}, "notes_on_the_results": {"notes": ["Spin–orbit coupling is added to the collinear state by second variation. In r²SCAN the spin moments within atomic spheres are Cr 2.41 μB. This calculation leaves out the U, so its moments and gap differ from the ground state's. Without spin–orbit coupling, and on a rough k-mesh, the gap is about 3.8 eV.", "The easy axis comes out as c. Spins at right angles to it, along [1 −1 0], cost 0.0172 meV per magnetic atom more, so K = 0.0201 MJ/m³. K is less than semilocal functionals usually miss by in an insulator, so which direction is easier isn't settled.", "In meV per magnetic atom, the energy along [1 −1 0] less that along c is made of +0.0233 from spin–orbit coupling in second variation and −0.0061 from the dipolar fields between the atoms (without a sample's shape). Half the change in each element's spin–orbit energy is K +0.0000, Zn +0.0001, Cr +0.0217, F +0.0016. That splits what two elements cause together equally between them, and would add up to the first part if second order were exact.", "Orbital moments are means over a site's atoms, projected on orthogonalised (Löwdin) atomic orbitals, in second variation, and positive where parallel to the atom's spin.", "The anisotropy field 2|K|/M would be 0.198 T and the hardness 0.62, but no field, magnetic hardness or energy product is given as a value, since K's sign isn't settled.", "The dipolar part is summed over the spin density of the run without spin–orbit coupling. It leaves out each atom's field on itself, taking an atom to be all the points that lie nearest to it. With touching spheres as the atoms, it would be −0.0036 meV per magnetic atom, in place of −0.0061.", "In its projected form, r²SCAN sees the spin density only along the direction that is being tested, so a tilt of the spins away from that direction has no exchange field.", "The finest k-mesh has 384 points, with a smearing of 0.05 eV. The directions are compared by their free energies at that smearing. The PAW data and the cutoff, of 627 eV, are the defaults of the DFT code.", "The remaining notes are on the crystal's structure and ground state.", "The magnetic order is undecided, since the lowest states are too close to rank with confidence."]}, "run_times": {"this_property": ["r²SCAN single point (18 atoms, 48 k-points, spin-polarised): 19 s on 4 vCPUs (Intel Xeon).", "NumPy and SciPy, dipolar sum over the spin density: 20 s on 4 vCPUs (Intel Xeon).", "r²SCAN single point with force-theorem magnetic anisotropy, continued from the converged state (18 atoms, 48 k-points, 384-point k-mesh for the non-self-consistent bands, spin-polarised): 2.1 min on 4 vCPUs (Intel Xeon).", "Together these used 11 vCPU-minutes."]}}